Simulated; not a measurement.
{"formula": "CsTb2Ag3Te5", "space_group": "Cmcm", "property": "relaxed structure and formation energy", "method": {"name": "r²SCAN+rVV10", "program": "our DFT code"}, "notes": ["A learned potential took the relaxation's first steps, and DFT finished it. No distortion of lower symmetry was looked for, except any that an order of spins or orbitals brings, so the crystal may be unstable against one.", "The values with spin–orbit coupling rest on a further run, with no atom moved. All the others leave it out. In our tests on six compounds, our DFT code and VASP differed by 0.01 eV per atom on average in the coupling's effect on the formation energy.", "The hull is built from a list of measured and predicted phases of these elements, in the same method. Most of those were relaxed by a learned potential and then loosely by DFT, which in a few left the potential's cell as it was.", "A label such as Ag1 counts that element's sites, in the structure's order.", "The formation energy is relative to bcc Cs, fcc Ag, hcp Tb (taken without spin, though weak 5d moments would lower that metal by about 20 meV per atom in r²SCAN with 4f frozen) and trigonal Te.", "Our list of phases has no other structure of this formula, so none was compared.", "Tb is calculated as trivalent, with its 4f electrons held in the core, so their moment and levels are left out. Its PAW file is pslibrary's, regenerated with an added f projector that was set by agreement with VASP.", "Holding 4f in the core leaves false steps in formation energy from one lanthanide to the next. The energy above the hull mostly cancels these steps. A frozen 4f shell overstates the lanthanides' contraction. In our r²SCAN tests against measured cells, insulators' volumes were typically 2% too large with Pr or Nd and 1 to 2% too small with Dy to Tm, against 0.5% too large with Y, La or Lu.", "r²SCAN+rVV10 puts Cu's and Ag's filled d levels too high, so such a compound's gap is typically 0.6 to 1.1 eV too narrow, and can close.", "With spin–orbit coupling a gap in r²SCAN+rVV10 is usually too narrow, so it needn't be nearer the real one than the gap without.", "Its values with spin–orbit coupling are our DFT code's without it, plus the changes that VASP finds in r²SCAN, since our DFT code can't add it with our PAW files that hold 4f electrons in the core."], "values": {"formation_energy_eV_per_atom": -1.052, "energy_above_hull_meV_per_atom": 0, "band_gap_eV": 1.25, "gap_is_direct": false, "least_direct_gap_eV": 1.36, "density_g_per_cm3": 6.9, "volume_Å3_per_atom": 30.9, "magnetic_order_without_4f_moments": "none", "formation_energy_with_spin_orbit_eV_per_atom": -1.04, "band_gap_with_spin_orbit_eV": 1.06, "least_direct_gap_with_spin_orbit_eV": 1.17, "dimensions_of_bonding": 3, "is_polar": false, "nearest_neighbours_Å": {"Ag–Te": 2.76, "Tb–Te": 3.07, "Cs–Te": 3.78}, "neighbours": {"Cs": "8 Te (2 at 3.78, 2 at 3.82 and 4 at 3.84 Å)", "Ag1": "4 Te (2 at 2.76 and 2 at 2.87 Å) [AgTe₄ tetrahedron, angles 108 to 114°]", "Ag2": "4 Te (2 at 2.82, 1 at 2.83 and 1 at 2.87 Å), 1 Ag at 2.94 Å and 3 Tb (2 at 3.71 and 1 at 3.82 Å) [AgTe₄ tetrahedron, angles 107 to 118°]", "Tb": "6 Te at 3.07 to 3.14 Å and 5 Ag (4 at 3.71 and 1 at 3.82 Å) [TbTe₆ octahedron, angles 84 to 95°]", "Te1": "2 Ag at 2.76 Å (111° apart), 2 Tb at 3.07 Å and 2 Cs at 3.78 Å", "Te2": "2 Ag at 2.82 Å, 3 Tb (1 at 3.08 and 2 at 3.14 Å) and 1 Cs at 3.82 Å", "Te3": "3 Ag (1 at 2.83 and 2 at 2.87 Å), 2 Tb at 3.12 Å and 2 Cs at 3.84 Å"}, "lowest_mixture_of_other_formulas": [{"formula": "CsTb3Te5", "space_group": "Pnma", "share_of_atoms": 0.545, "formation_energy_eV_per_atom": -1.691, "structure_is_by_analogy": true}, {"formula": "CsAg5Te3", "space_group": "P4_2/mnm", "share_of_atoms": 0.273, "formation_energy_eV_per_atom": -0.35, "structure_is_from": "the Materials Project"}, {"formula": "Ag2Te", "space_group": "P2_1/c", "share_of_atoms": 0.182, "formation_energy_eV_per_atom": -0.081, "structure_is_from": "the Materials Project"}], "energy_above_that_mixture_meV_per_atom": -20}, "measured": ["Measured at an unlisted temperature: a = 4.542 Å, b = 16.304 Å and c = 18.502 Å (Meng et al., Inorganic Chemistry, 2014; COD 4340037). The relaxed volume is 0.8% smaller. In the measured cell, the relaxed fractional coordinates put every atom within 0.04 Å of its measured place.", "Measured: volume 31.14 Å³/atom (293 K, diffraction)."], "structure": {"cell": {"a": 4.534, "b": 16.192, "c": 18.521}, "sites": [["Cs", "4c", 0, 0.0571, 0.25], ["Ag", "4c", 0, 0.3406, 0.25], ["Ag", "8f", 0, 0.4171, 0.5324], ["Tb", "8f", 0, 0.1921, 0.5941], ["Te", "4c", 0, 0.7436, 0.25], ["Te", "8f", 0, 0.1759, 0.0719], ["Te", "8f", 0, 0.4366, 0.1196]], "relaxed_in": "r²SCAN+rVV10", "before_relaxation": {"source": "a measured one from the Crystallography Open Database", "space_group": "Cmcm", "cell": {"a": 4.542, "b": 16.304, "c": 18.502}, "sites": [["Cs", "4c", 0, 0.058, 0.25], ["Ag", "4c", 0, 0.3416, 0.25], ["Ag", "8f", 0, 0.4167, 0.5345], ["Tb", "8f", 0, 0.1919, 0.5941], ["Te", "4c", 0, 0.7452, 0.25], ["Te", "8f", 0, 0.1769, 0.0719], ["Te", "8f", 0, 0.4361, 0.1185]]}}, "notes_on_the_results": {"notes": ["Through its 4 Te, Ag1 shares edges with 4 Tb, and corners with 6 Ag (Ag–Te–Ag 111 to 157°). Through its 4 Te, Ag2 shares edges with 1 Ag and 3 Tb, and corners with 4 Ag (Ag–Te–Ag 107 to 157°) and 4 Tb. Through its 6 Te, Tb shares edges with 5 Ag and 4 Tb, and corners with 4 Ag and 1 Tb (Tb–Te–Tb 140°). That count leaves out Cs.", "The relaxed crystal is itself among the listed phases, and the Materials Project or the COD lists a sample in its space group.", "No moments survive from a start with parallel spins.", "The band gap is indirect, from Γ to the zone-boundary point k = (0, 1, 0). The least direct gap lies at Γ. Here k is in the reciprocal axes of the conventional cell.", "In VASP's r²SCAN, the gap with spin–orbit coupling is 1.09 eV, against 1.28 eV without it. Its band edges weren't searched for again with spin–orbit coupling, so its gap with that may be too wide."], "on_the_method": {"known_error": "On compounds with a large volume per atom in our tests, it missed measured formation enthalpies by 0.06 eV per atom and volumes by 1.7% on average. Its competing phases and elements may have used any of our builds. Put on one zero, their energies agreed within 0.13 meV per atom in nine of ten, but about one magnetic run in fifty ended in another state."}}, "run_times": {"relaxation_and_ground_state": ["The learned potential PET-OMat, first guess at the structure, which DFT may not use (22 atoms): 17 s on 4 vCPUs (AMD EPYC).", "Our DFT code, r²SCAN+rVV10 single point, 2 runs (22 atoms): 18 s (20 k-points, spin-polarised) and 22 s (54 k-points) on 16 vCPUs (AMD EPYC).", "Our DFT code, r²SCAN+rVV10 relaxation (22 atoms, 20 k-points, 5 steps): 18 s on 16 vCPUs (AMD EPYC).", "Our DFT code, r²SCAN+rVV10 single point with band energies, 2 runs (22 atoms, 20 k-points): 12 s (bands at 8 k-points) and 24 s (bands at 29 k-points) on 16 vCPUs (AMD EPYC)."]}}